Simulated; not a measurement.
{"formula": "KSnPS4", "space_group": "P2_1/c", "property": "spin–orbit splittings at the band edges", "method": {"name": "r²SCAN with spin–orbit coupling", "program": "dft", "known_error": "In our tests on 11 semiconductors with no atom heavier than tellurium, r²SCAN's split-off energies were typically 5% under the measured ones (in Carrier and Wei, arXiv:cond-mat/0403409), while its gaps are usually too narrow, and its spin splittings have had only one test against measurement (Sakano et al., arXiv:1205.3005)."}, "notes": ["The bands, and so the gap, were made self-consistent with spin–orbit coupling, with no atom moved.", "The crystal has an inversion, which with time reversal keeps every level twofold, so no band's spins are split.", "Coordinates of k are in the reciprocal axes of the conventional cell.", "The remaining notes are on the crystal's structure and ground state.", "The gap in r²SCAN is typically 20 to 30% too narrow, by our tests."], "caution": "The crystal's structure or ground state is in some doubt; see the notes after the results.", "values": {"r²SCAN_gap_without_the_coupling_eV": 2.12, "r²SCAN_gap_with_the_coupling_eV": 2.1, "valence_top_at": "near k = (0.12, 0, −0.21)", "conduction_bottom_at": "Γ", "valence_spin_splitting_meV": 0, "valence_spin_splitting_coefficient_α_eV_Å": 0, "conduction_spin_splitting_meV": 0, "conduction_spin_splitting_coefficient_α_eV_Å": 0}, "structure": {"cell": {"a": 6.928, "b": 12.227, "c": 11.417, "beta": 128.96}, "sites": [["K", "4e", 0.1074, 0.1049, 0.3716], ["Sn", "4e", 0.299, 0.6285, 0.6148], ["P", "4e", 0.3437, 0.1621, 0.1336], ["S", "4e", 0.1293, 0.2354, 0.6458], ["S", "4e", 0.127, 0.0833, 0.9276], ["S", "4e", 0.3886, 0.75, 0.8494], ["S", "4e", 0.4911, 0.5466, 0.1963]], "relaxed_in": "r²SCAN", "starting_structure": "a measured one from the Crystallography Open Database"}, "ground_state": {"method": "r²SCAN", "program": "dft", "energy_above_hull_meV_per_atom": 0, "magnetic_order": "none"}, "notes_on_the_results": {"notes": ["Without the coupling, neither edge is a threefold level that lies clear of the other bands, so no split-off energy is given.", "The remaining notes are on the crystal's structure and ground state.", "Its volume ends 8% larger than in the measured structure from which it began, which is beyond the usual error."]}, "run_times": {"this_property": ["r²SCAN+SOC single point with band energies (28 atoms, 12 k-points, with a search for the band edges over many further k-points): 37 s on 16 vCPUs (AMD EPYC)."]}}